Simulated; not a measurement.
{"formula": "CdMn3I8", "space_group": "R-3m", "property": "magnetic ground state among collinear orders", "method": {"name": "r²SCAN+U+rVV10 (U = 1.7 eV on Mn)", "program": "dft", "known_error": "On oxides and halides with a U in our tests, it told rightly whether a magnet has a net moment or is an antiferromagnet in 158 of 184, missed measured ordered moments by 0.3 μB on average, and gave an order to 10 of 11 that really have none. Its competing phases and elements may have used any of our builds. Put on one zero, their energies agreed within 0.13 meV per atom in nine of ten, but about one magnetic run in fifty ended in another state."}, "notes": ["The moments are spins alone, and a site's is that within a sphere whose radius is about 0.4 of its atom's shortest bond.", "A label such as I2 counts that element's sites, in the structure's order.", "The values with spin–orbit coupling rest on a further run, with no atom moved and the spins started along c. All the others leave it out.", "In our tests on five chlorides and bromides, the gap in r²SCAN with a U was up to 1.5 eV too narrow.", "With spin–orbit coupling a gap in r²SCAN+U+rVV10 is usually too narrow, so it needn't be nearer the real one than the gap without."], "caution": "Some of these results are doubtful; see the notes after them.", "structure": {"cell": {"a": 8.344, "c": 20.62}, "sites": [["Cd", "3a", 0, 0, 0], ["Mn", "9e", 0.5, 0, 0], ["I", "6c", 0, 0, 0.2526], ["I", "18h", 0.1635, 0.8365, 0.5849]], "relaxed_in": "r²SCAN+U+rVV10 (U = 1.7 eV on Mn)", "starting_structure": "a calculated one from the Alexandria database"}, "values": {"magnetic_order": "antiferromagnetic", "kind_of_order_is_decided_in_this_method": true, "net_moment_μB_per_formula_unit": 0.0, "site_moments_μB": {"Mn": [4.63, -4.63], "I2": [0.04, -0.04], "I1": [0.05, -0.05]}, "with_spin_orbit": {"sizes_of_spin_moments_μB": {"Mn": 4.63}}, "without_it_on_the_same_k_points": {"sizes_of_spin_moments_μB": {"Mn": 4.63}}, "list_of_orders": [{"order": "the ground state's order (spins opposed in none of the Mn–Mn pairs at 4.17 Å, none at 7.23 Å and all at 7.29 Å)", "energy_meV_per_magnetic_atom": -1.3}, {"order": "parallel spins", "energy_meV_per_magnetic_atom": 0}, {"order": "spins opposed in 2/3 of the Mn–Mn pairs at 4.17 Å, 1/3 at 7.23 Å and 1/3 at 7.29 Å", "energy_meV_per_magnetic_atom": 0.3}, {"order": "spins opposed in 2/3 of the Mn–Mn pairs at 4.17 Å, 2/3 at 7.23 Å and 1/3 at 7.29 Å", "energy_meV_per_magnetic_atom": 1.1}]}, "ground_state": {"method": "r²SCAN+U+rVV10", "program": "dft", "energy_above_hull_meV_per_atom": 2}, "notes_on_the_results": {"notes": ["By their coarse meshes of k-points, the list's energies can be several meV off.", "The crystal's relaxation began in space group C2/m with 12 atoms in the primitive cell, and ended within 0.03 Å of the higher symmetry of space group R-3m.", "Spins are parallel out to 7.23 Å, and opposed in all of the Mn–Mn pairs at 7.28 Å and in none at 8.34 Å. The spins form alternating (001) layers, 6.9 Å apart.", "This is the lowest state found from ten collinear starts. The list's distances and energies, per Mn, are from rougher runs with fewer k-points, on the structure relaxed from parallel spins. With the two compared states relaxed and with the full k-points, this state lies 1.3 meV per Mn below parallel spins. The list leaves out further states, from +1.8 up.", "The ground state's band edges weren't searched for again with spin–orbit coupling, so its gap with that may be too wide."]}}